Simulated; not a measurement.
{"formula": "CsLiUP2S8", "space_group": "R-3c", "property": "magnetic ground state among collinear orders", "method": {"name": "r²SCAN+rVV10", "program": "dft", "known_error": "On compounds of Ce, Yb and the actinides in our tests, it told rightly whether a magnet has a net moment or is an antiferromagnet in 29 of 41, and gave moments to 30 of 43 that have no magnetic order. Its competing phases and elements may have used any of our builds. Put on one zero, their energies agreed within 0.13 meV per atom in nine of ten, but about one magnetic run in fifty ended in another state."}, "notes": ["The moments are spins alone, and a site's is that within a sphere whose radius is about 0.4 of its atom's shortest bond.", "The values with spin–orbit coupling rest on a further run, with no atom moved and the spins started along c. All the others leave it out. A small change in an actinide's spin doesn't show that the coupling matters little.", "A partly filled 5f shell has several states in r²SCAN, and a calculation can end in one that is up to 0.1 eV per atom above the lowest, with another gap and another ranking of the magnetic orders.", "The moments on uranium are the spins alone, without the orbital moment, which opposes the spin and is usually as large or larger. The real moments on uranium, and their order, may be quite different, or they may vanish.", "r²SCAN puts the filled 5f levels of uranium too high and the empty ones too low, so the real gap may be much wider than r²SCAN's.", "With spin–orbit coupling a gap in r²SCAN+rVV10 is usually too narrow, so it needn't be nearer the real one than the gap without."], "caution": "Some of these results are doubtful; see the notes after them.", "values": {"magnetic_order": "antiferromagnetic", "kind_of_order_is_decided_in_this_method": false, "net_moment_μB_per_formula_unit": 0.0, "site_moments_μB": {"U": [1.93, -1.93]}, "with_spin_orbit": {"sizes_of_spin_moments_μB": {"U": 1.81}}, "without_it_on_the_same_k_points": {"sizes_of_spin_moments_μB": {"U": 1.93}}, "list_of_orders": [{"order": "the ground state's order (spins opposed in 1/3 of the other U–U pairs at 6.99 Å and 2/3 of the bridged U–U pairs at 7.00 Å)", "energy_meV_per_magnetic_atom": -0.5}, {"order": "spins opposed in all of the other U–U pairs at 6.99 Å and 1/3 of the bridged U–U pairs at 7.00 Å", "energy_meV_per_magnetic_atom": -0.3}, {"order": "spins opposed in 2/3 of the other U–U pairs at 6.99 Å and 1/3 of the bridged U–U pairs at 7.00 Å", "energy_meV_per_magnetic_atom": -0.3}, {"order": "parallel spins", "energy_meV_per_magnetic_atom": 0}]}, "structure": {"cell": {"a": 15.242, "c": 28.972}, "sites": [["Cs", "6a", 0, 0, 0.25], ["Cs", "12c", 0, 0, 0.075], ["Li", "18e", 0.3677, 0, 0.25], ["U", "18e", 0.6649, 0, 0.25], ["P", "36f", 0.0401, 0.5122, 0.8372], ["S", "36f", 0.0003, 0.186, 0.1477], ["S", "36f", 0.0095, 0.4852, 0.906], ["S", "36f", 0.0058, 0.2497, 0.6632], ["S", "36f", 0.0878, 0.5159, 0.7019]], "relaxed_in": "r²SCAN+rVV10", "starting_structure": "a calculated one from the Materials Project"}, "ground_state": {"method": "r²SCAN+rVV10", "program": "dft", "energy_above_hull_meV_per_atom": 0}, "notes_on_the_results": {"notes": ["By their coarse meshes of k-points, the list's energies can be several meV off.", "The magnetic order is undecided, since a search that included doubled cells couldn't be completed, and an order in one may lie lower. The values are for the lowest order that was found without doubling the cell. Within the cell too, the lowest states are too close to rank with confidence. Spins are opposed in 2/3 of the U–U pairs at 7.00 Å and in 1/3 at 7.03 Å. The spins form (101) layers 2.0 Å apart, three up and three down. With its spins parallel, the net moment is 2.00 μB per formula unit, which counts the spin outside the spheres too.", "This is the lowest state found from nine collinear starts. The list's distances and energies, per U, are from rougher runs with fewer k-points, on the structure relaxed from parallel spins. With the two compared states relaxed and with the full k-points, this state lies 64 meV per U below parallel spins. The list leaves out further states, from +7.6 up.", "This order ends lower than in the list, after a relaxation that shifts atoms by up to 0.10 Å.", "The spins lie far apart for so large a coupling. So the final difference probably comes from a distortion or a state that only one of the orders reached.", "The ground state's band edges weren't searched for again with spin–orbit coupling, so its gap with that may be too wide."]}}